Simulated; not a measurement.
{"formula": "Ca2Mg3Zn", "space_group": "R-3m", "property": "Bader charges", "method": {"name": "r²SCAN, with Bader's analysis of the density", "program": "our DFT code", "known_error": "In our tests on over 100 crystals, our DFT code's and VASP's mean charges of an element differed by 0.01 e in the median, and by about 0.3 e at most, in perchlorates, where our DFT code's match a calculation with all the electrons."}, "notes": ["A Bader charge is not an oxidation state: in a salt it's usually smaller, and in an alloy it also counts how the atoms share the space.", "Our own script averages the atoms' charges, and gives any maximum of the density on a bond between two like atoms of a non-metal or metalloid to those atoms.", "Electrons between the atoms, as in an electride, count as an atom's unless the density has a maximum there."], "caution": "Some of these results are doubtful; see the notes after them.", "values": {"mean_charges_e": {"Ca": 1.25, "Mg": null, "Zn": -2.2}, "mean_basin_volumes_Å3": {"Ca": 17.5, "Mg": 23.4, "Zn": 44.0}, "electrons_outside_the_atoms_per_formula_unit": null}, "structure": {"cell": {"a": 6.059, "c": 14.666}, "sites": [["Ca", "6c", 0, 0, 0.3733], ["Mg", "9d", 0.5, 0, 0.5], ["Zn", "3a", 0, 0, 0]], "relaxed_in": "r²SCAN", "starting_structure": "a calculated one from the Alexandria database"}, "ground_state": {"method": "r²SCAN", "program": "our DFT code", "energy_above_hull_meV_per_atom": 34, "magnetic_order": "none"}, "notes_on_the_results": {"notes": ["The density has maxima away from the nuclei, whose 0.60 electrons per formula unit belong to no atom.", "Some are so faint that a small change of the density could remove them. Mg has +0.10 e with them and about −0.10 without, so its charge is not settled.", "The basins leave out 4% of the cell, where the density is under 0.001 electrons per bohr³ or belongs to no atom.", "The remaining notes are on the crystal's structure and ground state.", "Another structure of this formula, one from Alexandria in space group P6_3/mmc, lies 14 meV per atom below the crystal."]}, "run_times": {"this_property": ["Our DFT code, r²SCAN single point with Bader charges (6 atoms, 8×8×8 k-mesh): 23 s on 4 vCPUs (AMD EPYC)."]}}